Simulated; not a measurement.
{"step": "Ti(CH3)* → Ti* + CH3*", "face": "γ-TiAl(110)", "about": "Part of a network of reactions for the thermal atomic layer deposition of TiAl on itself. The slab was cut from the crystal at rev-vdW-DF2's lattice (a = 2.808, c = 4.064 Å), and is 8.4 Å thick, with its lowest 57% of atoms held and Al outermost. Its indices are those of the usual four-atom cell, whose a is √2 times that one. In rev-vdW-DF2 it had the lowest surface energy, by only 1 to 3%, of 8 endings of 5 low-index faces that aren't polar, each in its smallest cell, at chemical potentials midway between those of the film's equilibria with its two neighbouring solids. In rev-vdW-DF2's tests of this slab with Cl, CO and an adatom, a finer k-mesh than the energies' moved an energy of adsorption by up to 0.02 eV (1.3%), a wider cell (where the site was the same) by 0.02 eV (1.4%), and more held layers by 0.09 eV (6.0%), where the percentages are of those energies' mean size. The film is taken to be this form of the crystal, though it may grow in another, or be amorphous. The clean slab has no moment in rev-vdW-DF2, but r²SCAN+rVV10 has a magnetic state that is 5 meV an atom lower, which isn't used.", "method": "Plane-wave PAW DFT in our DFT code. rev-vdW-DF2 made the structures and vibrations, from starts that learned potentials proposed, and r²SCAN+rVV10, optB88-vdW and RPBE are single points on those structures. optB88-vdW is close kin to rev-vdW-DF2, so their agreement shows little, and RPBE has no dispersion, so it binds large fragments too weakly. A star marks what is adsorbed. Each fragment is alone in its cell on a clean face, where a film that grows is crowded and rough. Energies are electronic, with no zero-point energy unless they say so. The slab is Al48Ti36, with its lowest 48 atoms held, in a cell of 1.37 nm² by 25 Å, with a dipole correction. Its k-mesh is 2×2 shifted for structures and 3×3 for energies, which are extrapolated from a Gaussian smearing of 0.2 eV. Each energy had a search for lower electronic states. rev-vdW-DF2's also tested for a magnet, and the other methods have spin only where it found one. Wavenumbers are with the slab held still, so by the reduced mass the stretch of a bond to one of its atoms is too low, by up to about half where that atom is much the lighter. Reactants and products are each at their lowest found, and apart, from runs that aren't among those timed here. Atoms count as bonded within 1.22 times the sum of their covalent radii plus 0.1 Å, and hollows of different stacking aren't told apart.", "search": "The learned potential PET-MAD began 18 scans and 40 guesses with the bonds half made, and refined the lowest, which it also tried at 24 other places. Another learned potential climbed from 32 copies of the lowest tops. DFT tried 4 of the lowest paths, and a lower one may exist. Moves between sites and conformers are taken to be faster than the step. One calculator jumped between all these structures, which is the likely cause of any warning on its trajectory's energy.", "known_errors": ["Against 15 barriers of small molecules on Ru, Rh, Ir and NiAl, derived from measurements (three are those of functionals that match molecular beams, one of them RPBE), the mean absolute error was 0.41 eV (46% of the mean size) in rev-vdW-DF2, 0.50 (55%) in r²SCAN+rVV10, 0.35 (39%) in optB88-vdW and 0.16 (18%) in RPBE. On average rev-vdW-DF2 put the 7 from the gas 0.56 eV (77%) too low, the 5 splittings on the surface 0.29 eV (31%) too low and the 3 recombinations 0.28 eV (22%) too high. In rev-vdW-DF2, 29 differences between them of over 0.2 eV (0.87 on average) were 58% off, and 86% had the right sign. So rev-vdW-DF2 missed our pass mark (0.2 eV and 25%, with differences under 50% off and 85% right in sign). RPBE met it. Trends between faces are barely tested. No measured case had a halogen, a precursor or a large ligand, or was on Mo or a silicide.", "In all 26 whole reactions that were checked against tabulated enthalpies (of metal halides, carbonyls and RuO₄), all four methods put the way from the gaseous precursor to the film too far uphill, by a mean 1.6 to 1.9 eV a molecule (47% to 57% of the mean size). Their spread doesn't show this error, and how it's shared among the steps is unknown.", "A random 162 steps were searched again on PET-MAD alone, about three times as hard and from another seed. In rev-vdW-DF2 its top was over 0.1 eV lower (about 14% of a typical barrier) in 24, and that much higher in 11. Only 10 of the lower ones were converged saddles that lead to the products, and those were at most 0.5 eV lower.", "As a test of the program alone, VASP made r²SCAN+rVV10 single points on the same structures for 1099 steps of smaller fragments without spin. Its barriers differed from our DFT code's by a mean 0.004 eV (0.6% of their mean size), and by at most 0.03."], "outcome": "The top is a saddle that was converged on DFT's forces, with a negative curvature along its mode. DFT relaxations from its two sides gave the structures before and after it. Those could stop at 0.05 eV/Å, so either may be a shelf and no true minimum.", "top_above_the_reactants_eV": {"rev-vdW-DF2": 1.01, "optB88-vdW": 0.95, "RPBE": 0.85}, "reaction_energy_eV": {"rev-vdW-DF2": 0.71, "r²SCAN+rVV10": 0.86, "optB88-vdW": 0.66, "RPBE": 0.56, "range": "0.30 eV, 43% of their mean size (0.20 eV without RPBE)", "signs": "agree"}, "rates": {"about": "By transition-state theory, at kT/h over the highest in free energy of the top and the two sides, with no tunnelling, diffusion or count of equivalent paths. Where two fragments meet, a constant is per site, and is to be multiplied by both coverages. The adsorbate's atoms vibrate harmonically on a rigid slab, with imaginary modes and those under 50 cm⁻¹ raised to that, which understates the entropy of what is loosely bound.", "°C": [200, 300, 400], "forward": {"rev-vdW-DF2_zero_point_change_to_the_top_eV": 0.0, "rev-vdW-DF2_prefactor_over_the_top_at_300_°C_per_s": "2.9e+13", "log10_rate_constant_per_s": {"rev-vdW-DF2": [2.7, 4.6, 5.9], "r²SCAN+rVV10": [0.8, 3.0, 4.6], "optB88-vdW": [3.3, 5.1, 6.4], "RPBE": [4.4, 6.0, 7.2], "range": [3.6, 3.0, 2.6], "range_without_RPBE": [2.5, 2.1, 1.8]}}, "backward": {"rev-vdW-DF2_zero_point_change_to_the_top_eV": -0.01, "rev-vdW-DF2_prefactor_over_the_top_at_300_°C_per_s": "2.2e+12", "log10_rate_constant_per_s": {"rev-vdW-DF2": [9.2, 9.8, 10.2], "r²SCAN+rVV10": [8.9, 9.5, 10.0], "optB88-vdW": [9.3, 9.8, 10.2], "RPBE": [9.3, 9.9, 10.2], "range": [0.4, 0.4, 0.2], "range_without_RPBE": [0.4, 0.3, 0.2]}}}, "in_rev-vdW-DF2": {"apart": {"Ti(CH3)*": "Ti to 4 Al and 1 Ti; C to 1 Al", "Ti*": "Ti to 4 Al and 1 Ti", "CH3*": "C to 1 Al"}, "along_the_path": {"before": {"eV_against_the_top_on_the_structures_mesh": -1.04, "parting_Ti1–C2_Å": 2.17, "bonded": "Ti to 4 Al and 1 Ti; C to 1 Al"}, "top": {"eV_against_the_top_on_the_structures_mesh": 0.0, "parting_Ti1–C2_Å": 3.82, "bonded": "Ti to 2 Al and 2 Ti; C to 1 Al"}, "after": {"eV_against_the_top_on_the_structures_mesh": -0.38, "parting_Ti1–C2_Å": 4.92, "bonded": "Ti to 4 Al and 1 Ti; C to 1 Al"}}, "at_the_top": {"bonds_to_the_slab_Å": {"Ti1–Al(s)": [2.58, 2.59], "Ti1–Ti(s)": [2.67, 2.68], "C2–Al(s)": [2.01]}, "own_bonds_Å": {"C2–H3": 1.1, "C2–H4": 1.1, "C2–H5": 1.1}, "bader_charge_e": -0.46, "bader_charges_e": {"Ti1": 0.3, "C2": -0.69, "H3": -0.01, "H4": -0.03, "H5": -0.03}, "work_function_eV": {"clean": 4.29, "with_it": 4.08}, "d_band_centre_of_the_bonded_atoms_when_clean_eV": 1.13, "moment_of_the_cell_μB": 1.18, "largest_move_of_a_slab_atom_Å": 0.4, "wavenumbers_cm-1": "37i 15 87 107 200 210 454 586 607 1142 1392 1397 2905 2978 2985", "structure_Å": "Ti1 0.00 0.00 1.07; C2 -2.19 2.84 2.39; H3 -2.89 3.62 2.73; H4 -1.21 3.06 2.84; H5 -2.55 1.88 2.81; Ti(s) -0.11 1.38 -1.22; Ti(s) 0.02 -1.31 -1.27; Al(s) 2.34 0.07 -0.03; Al(s) -2.33 -0.01 -0.06; Al(s) -2.08 2.80 0.39"}}, "doubts": ["Some of these results are doubtful; see the notes after them."], "notes_on_the_results": {"doubts": ["Ti(CH3)* has a moment, but r²SCAN+rVV10 would make the whole slab a magnet. So that method ran without spin, and its energy includes rev-vdW-DF2's change with spin, of -0.01 eV.", "Ti(CH3)* has a moment in RPBE that differs from rev-vdW-DF2's by over 2 μB, so that energy may include the slab's own magnetism.", "Ti* has a moment, but r²SCAN+rVV10 would make the whole slab a magnet. So that method ran without spin, and its energy includes rev-vdW-DF2's change with spin, of -0.03 eV.", "The top has a moment, but r²SCAN+rVV10 would make the whole slab a magnet. So that method ran without spin, and its energy includes rev-vdW-DF2's change with spin, of -0.12 eV."]}, "run_times": ["a search for a fragment's poses with the learned potential PET-MAD (89 atoms): 190 s on 16 vCPUs (Intel Xeon).", "a search for a step's saddles with the learned potential PET-MAD (89 atoms): 1,475 s on 16 vCPUs (AMD EPYC).", "rev-vdW-DF2 search for a saddle and its ends in our DFT code, with the learned potential PET-MAD choosing the steps, 2 runs (89 atoms): 1,226 to 1,922 s each on 16 vCPUs (AMD EPYC, Intel Xeon).", "rev-vdW-DF2 relaxation of a slab in our DFT code (84 atoms): 24 s on 16 vCPUs (AMD EPYC).", "rev-vdW-DF2 single point on a slab in our DFT code, with a search for lower electronic states, 4 runs (84 to 89 atoms): 22 to 285 s each on 16 vCPUs (AMD EPYC, Intel Xeon).", "r²SCAN+rVV10 single point on a slab in our DFT code, with a search for lower electronic states, 2 runs (84 to 89 atoms): 85 to 329 s each on 16 vCPUs (AMD EPYC, Intel Xeon).", "optB88-vdW single point on a slab in our DFT code, with a search for lower electronic states, 2 runs (84 to 89 atoms): 35 to 270 s each on 16 vCPUs (AMD EPYC).", "RPBE single point on a slab in our DFT code, with a search for lower electronic states, 2 runs (84 to 89 atoms): 26 to 1,589 s each on 16 vCPUs (AMD EPYC, Intel Xeon).", "searches for saddles and their ends with a learned potential, and not DFT (89 atoms): 21 s on one shared H100.", "rev-vdW-DF2 force constants of an adsorbate by finite differences in our DFT code (89 atoms): 819 s on 16 vCPUs (AMD EPYC)."]}